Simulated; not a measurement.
{"material": "amorphous SiO₂/largely crystalline HfO₂ with an oxide layer of 50% Ba and 50% Ta", "family": "dipole layers between amorphous silica and largely crystalline hafnia", "design": {"dopant": "Ta", "codopant": "Ba", "share": 50}, "added_cations_1e14_per_cm2": {"Ba": 3.63, "Ta": 3.63}, "method": "Learned potentials made this structure. NEP89 quenched the two films, and PET-MAD relaxed them, and then, with every mass set to 25 u, melted the middle of the stack at 5000 K, held it at 3200 K for 4.5 ps, cooled it to 1400 K in 9 ps and then to 100 K, and relaxed it. r²SCAN at 500 eV (PAW, Γ point, dipole correction) then relaxed it for up to 12 steps, towards 0.12 eV/Å. Atoms tagged 0 stayed where the potentials put them, and those tagged 2 moved as one body. The undoped stacks' and crystalline oxides' values were calculated beforehand in the DFT code, with the same PAW files. A threshold shift is the vacuum step of a blank, which is the same stack with a layer of HfO₂, less this stack's.", "check_against_measurements": "This method missed its check: for six elements, differences between mean shifts were 0.32 V off, where 0.25 was allowed and predicting no change gives 0.44. That supports a large change's direction, and not its size. The other quantities are unchecked. No measured shift was compared for Ba.", "limits": "There is no silicon channel, gate metal or fixed charge, and the layer was put at the interface by hand. The potentials have no explicit long-range electrostatics. PET-MAD's energies favour large dipoles more than r²SCAN's do, so it probably exaggerates differences between layers. The slab's free faces can set its gap. The melt's height is fixed by an assumed volume for each oxide, which the added thickness mostly repeats.", "note": "This is one small glass. Its step scatters from glass to glass by 0.6 to 1.2 V, depending on the layer, so only the mean of many is a prediction. A state's shares are as the DFT code divides it among the atoms, and another division would give other shares.", "zero_of_the_shifts": "The blank only adds HfO₂ to HfO₂, which should shift nothing, yet its vacuum step lies 0.26 ± 0.05 V from that of the stack with no layer, for an unknown cause. So the zero of these shifts is unsure by about that much, and those from the blank were mostly more negative than the measured ones.", "threshold_shift_of_all_cells_V": {"mean": -0.731, "standard_error": 0.082, "cells": 128, "mean_from_the_stack_with_no_layer": -0.466}, "r2SCAN": {"vacuum_step_hafnia_less_silica_eV": -0.799, "slab_gap_eV": 3.822, "highest_filled_state_shares": {"Si": 0.0, "O": 0.95, "Hf": 0.04, "Ba": 0.0, "Ta": 0.0}, "lowest_empty_state_shares": {"Si": 0.03, "O": 0.38, "Hf": 0.13, "Ba": 0.02, "Ta": 0.45}, "threshold_shift_V": -1.067, "largest_force_left_eV_per_angstrom": 0.57, "dopants": {"Ba": {"effective_coordination_number": 5.13, "oxygen_bond_angstrom": 2.689, "share_of_its_oxygens_on_Si": 0.29, "share_of_its_oxygens_on_Hf": 0.59}, "Ta": {"effective_coordination_number": 4.74, "oxygen_bond_angstrom": 1.929, "share_of_its_oxygens_on_Si": 0.32, "share_of_its_oxygens_on_Hf": 0.53}}, "Si_O_Si_bridges": 43, "oxygens_on_one_Si": 10, "O_O_bonds": 0}, "structure_from_the_learned_potentials": {"cell_angstrom": [10.5, 10.5, 30.0], "elements": "Si O O O O Si O Si O O O O O O O O Si O O O O Si Si O Si Si Si Si O O O O O O O O O Si O O O Si Si O O O Si O Si Si Si Si O O Si O O O O O O O Si Si O O Si Si O Si O O O O O O O Hf O O O O O O Hf Hf Hf Hf Hf Hf Hf O O Hf Hf Hf Hf Hf Hf Hf Hf Hf Hf O O O O O Hf O O O Hf O O Hf O O O O O O O O O O O O O Hf O O Hf O O O O O Hf O O O O O Ba Ba O O O O O O O Ba O O O Ta Ta Ba O O Ta O O Ta", "tags": "0000011001100101111111111000100010000001101111100111010010010100111111102211121211121211122221211111122122122111212211122212221222112222111221121111111111111111111111", "positions_angstrom": [[9.438, 1.567, 7.476], [3.667, 6.087, 7.636], [10.252, 8.343, 5.856], [7.912, 2.169, 7.629], [0.241, 3.894, 8.757], [1.106, 7.792, 11.121], [5.347, 3.829, 13.948], [0.986, 3.529, 7.384], [6.335, 0.138, 7.391], [4.577, 6.335, 14.129], [4.528, 10.266, 11.036], [3.45, 8.221, 9.159], [4.907, 9.695, 5.499], [10.397, 0.832, 11.27], [9.073, 8.654, 8.355], [3.54, 1.892, 13.832], [10.468, 4.046, 12.731], [7.165, 5.868, 11.518], [1.22, 6.429, 10.148], [6.787, 9.424, 13.485], [2.598, 8.335, 11.592], [6.2, 6.801, 10.637], [7.219, 0.36, 13.01], [1.47, 3.579, 13.219], [0.095, 5.276, 9.721], [6.342, 1.71, 7.746], [2.511, 9.424, 8.569], [1.383, 8.343, 6.059], [0.357, 7.369, 12.506], [2.467, 2.821, 7.506], [5.47, 8.047, 7.439], [5.261, 2.635, 6.93], [6.986, 0.63, 11.426], [9.355, 0.16, 6.696], [1.267, 4.969, 6.71], [10.402, 2.577, 6.62], [9.43, 6.233, 9.096], [3.481, 10.419, 5.911], [10.253, 1.352, 8.87], [1.994, 0.151, 9.517], [5.056, 6.238, 9.644], [2.72, 5.62, 6.389], [5.018, 2.386, 13.325], [9.554, 2.716, 12.906], [5.792, 1.652, 9.31], [5.349, 7.802, 11.669], [1.961, 2.223, 14.065], [7.583, 8.795, 6.111], [6.082, 9.27, 6.575], [5.539, 1.063, 10.783], [4.101, 8.906, 11.863], [8.66, 7.62, 9.511], [2.229, 6.995, 5.625], [0.422, 9.031, 10.251], [9.071, 9.065, 6.767], [2.196, 9.582, 5.34], [5.76, 8.31, 15.818], [1.453, 8.596, 7.665], [3.56, 4.339, 5.723], [7.048, 7.572, 9.479], [3.37, 10.364, 7.551], [8.861, 7.918, 11.078], [4.518, 7.212, 8.448], [3.714, 2.834, 6.41], [8.807, 0.374, 13.367], [9.745, 5.119, 13.688], [10.066, 1.181, 12.783], [4.776, 4.963, 14.979], [5.846, 5.223, 16.17], [0.422, 0.189, 9.913], [4.98, 2.293, 11.708], [3.457, 1.497, 5.48], [0.323, 9.905, 22.633], [3.828, 2.131, 22.841], [7.317, 6.92, 18.123], [9.524, 0.773, 20.502], [5.526, 0.573, 20.311], [7.326, 0.659, 24.222], [5.53, 3.505, 21.049], [7.322, 9.905, 22.635], [1.23, 2.247, 18.154], [1.507, 9.96, 15.903], [0.095, 4.556, 19.109], [5.574, 7.066, 24.653], [7.391, 4.145, 20.429], [3.826, 0.657, 24.22], [8.792, 6.588, 12.558], [7.497, 0.196, 20.587], [0.358, 6.205, 17.698], [2.074, 8.496, 23.118], [9.075, 3.249, 23.137], [9.073, 4.623, 24.606], [2.076, 1.809, 24.657], [7.354, 7.564, 20.205], [5.575, 8.496, 23.117], [0.243, 9.578, 20.366], [0.214, 5.598, 20.732], [5.632, 2.024, 18.724], [2.743, 7.638, 19.242], [3.629, 4.161, 20.451], [3.526, 0.191, 20.513], [7.324, 5.916, 24.232], [3.824, 5.916, 24.231], [3.573, 4.544, 18.433], [9.074, 7.065, 24.652], [5.573, 9.87, 24.584], [6.231, 0.757, 17.444], [2.072, 4.623, 24.606], [5.576, 3.248, 23.138], [4.485, 7.081, 18.371], [5.825, 8.454, 21.065], [1.811, 3.449, 21.036], [0.324, 5.915, 24.23], [9.302, 3.443, 21.054], [3.822, 4.656, 22.652], [0.325, 0.659, 24.22], [0.175, 10.069, 18.364], [7.444, 2.117, 19.775], [2.002, 7.247, 17.417], [0.323, 4.657, 22.651], [5.574, 4.624, 24.606], [7.325, 4.658, 22.651], [1.546, 0.78, 20.57], [0.325, 2.134, 22.842], [9.077, 9.868, 24.585], [2.073, 7.065, 24.651], [8.674, 5.934, 20.568], [3.825, 7.379, 22.836], [0.324, 7.379, 22.834], [9.075, 8.495, 23.118], [7.54, 7.024, 13.982], [3.719, 2.167, 19.746], [2.076, 3.248, 23.137], [9.076, 1.808, 24.659], [7.324, 7.379, 22.834], [7.326, 2.134, 22.843], [6.576, 3.984, 18.408], [6.068, 5.81, 20.063], [0.342, 2.336, 20.093], [5.577, 1.808, 24.66], [2.076, 9.87, 24.586], [2.111, 8.785, 20.974], [9.019, 8.65, 21.078], [3.82, 9.904, 22.632], [4.179, 10.342, 16.31], [1.743, 7.495, 14.796], [10.227, 4.666, 11.226], [1.723, 2.225, 15.66], [2.435, 5.94, 20.434], [3.338, 4.539, 15.563], [0.966, 4.602, 16.652], [0.983, 1.023, 13.542], [9.534, 1.209, 16.262], [8.729, 3.863, 15.974], [0.424, 7.347, 19.555], [4.038, 2.316, 17.096], [9.71, 6.908, 16.377], [0.653, 0.726, 16.939], [5.829, 5.848, 18.08], [8.129, 9.219, 16.745], [6.258, 1.428, 13.828], [4.179, 9.005, 13.494], [2.615, 3.542, 17.099], [3.36, 9.609, 18.888], [7.606, 9.352, 19.184], [5.811, 7.87, 14.093]]}, "structure_after_r2SCAN": {"cell_angstrom": [10.5, 10.5, 30.0], "elements": "Si O O O O Si O Si O O O O O O O O Si O O O O Si Si O Si Si Si Si O O O O O O O O O Si O O O Si Si O O O Si O Si Si Si Si O O Si O O O O O O O Si Si O O Si Si O Si O O O O O O O Hf O O O O O O Hf Hf Hf Hf Hf Hf Hf O O Hf Hf Hf Hf Hf Hf Hf Hf Hf Hf O O O O O Hf O O O Hf O O Hf O O O O O O O O O O O O O Hf O O Hf O O O O O Hf O O O O O Ba Ba O O O O O O O Ba O O O Ta Ta Ba O O Ta O O Ta", "tags": "0000011001100101111111111000100010000001101111100111010010010100111111102211121211121211122221211111122122122111212211122212221222112222111221121111111111111111111111", "positions_angstrom": [[9.438, 1.567, 7.476], [3.667, 6.087, 7.636], [10.252, 8.343, 5.856], [7.912, 2.169, 7.629], [0.241, 3.894, 8.757], [1.178, 7.74, 11.055], [5.222, 4.188, 13.675], [0.986, 3.529, 7.384], [6.335, 0.138, 7.391], [4.523, 6.655, 13.926], [4.424, 10.359, 10.898], [3.45, 8.221, 9.159], [4.907, 9.695, 5.499], [10.244, 0.539, 11.266], [9.073, 8.654, 8.355], [3.502, 2.177, 13.746], [10.335, 4.143, 12.639], [7.174, 5.974, 11.558], [1.301, 6.382, 10.083], [6.632, 9.942, 14.128], [2.649, 8.322, 11.585], [6.216, 6.88, 10.65], [7.138, 0.634, 13.187], [1.376, 3.758, 13.033], [0.106, 5.297, 9.691], [6.342, 1.71, 7.746], [2.511, 9.424, 8.569], [1.383, 8.343, 6.059], [0.39, 7.373, 12.426], [2.467, 2.821, 7.506], [5.47, 8.047, 7.439], [5.261, 2.635, 6.93], [6.824, 0.566, 11.592], [9.355, 0.16, 6.696], [1.267, 4.969, 6.71], [10.402, 2.577, 6.62], [9.43, 6.233, 9.096], [3.481, 10.419, 5.911], [10.253, 1.352, 8.87], [1.98, 0.174, 9.496], [5.048, 6.296, 9.69], [2.72, 5.62, 6.389], [4.958, 2.691, 13.195], [9.526, 2.758, 12.537], [5.868, 1.654, 9.321], [5.452, 8.011, 11.618], [1.903, 2.469, 13.921], [7.583, 8.795, 6.111], [6.082, 9.27, 6.575], [5.495, 1.11, 10.784], [4.118, 9.006, 11.776], [8.667, 7.618, 9.504], [2.229, 6.995, 5.625], [0.526, 8.936, 10.116], [9.071, 9.065, 6.767], [2.196, 9.582, 5.34], [5.655, 8.231, 15.911], [1.453, 8.596, 7.665], [3.56, 4.339, 5.723], [7.062, 7.575, 9.449], [3.37, 10.364, 7.551], [8.883, 7.992, 11.041], [4.518, 7.212, 8.448], [3.714, 2.834, 6.41], [8.748, 0.566, 13.435], [9.526, 5.116, 13.615], [10.021, 1.245, 12.683], [4.713, 5.278, 14.767], [5.772, 5.521, 15.967], [0.404, 0.124, 9.879], [4.94, 2.403, 11.607], [3.457, 1.497, 5.48], [0.229, 10.572, 22.423], [3.733, 2.798, 22.631], [7.39, 7.45, 17.874], [9.428, 1.358, 20.142], [5.435, 1.179, 19.905], [7.232, 1.326, 24.012], [5.439, 4.162, 20.812], [7.227, 10.572, 22.425], [1.01, 2.736, 17.971], [1.899, 10.471, 15.824], [-0.085, 5.101, 18.88], [5.479, 7.733, 24.443], [7.317, 4.82, 20.252], [3.731, 1.324, 24.01], [8.802, 6.709, 12.574], [7.397, 0.774, 20.306], [0.244, 6.716, 17.402], [1.98, 9.163, 22.907], [8.98, 3.916, 22.927], [8.978, 5.29, 24.396], [1.981, 2.476, 24.447], [7.288, 8.185, 19.956], [5.48, 9.163, 22.907], [0.164, 10.158, 20.178], [0.127, 6.16, 20.479], [5.468, 2.783, 18.587], [2.62, 8.219, 19.001], [3.508, 4.79, 20.249], [3.425, 0.787, 20.314], [7.229, 6.582, 24.022], [3.729, 6.583, 24.021], [3.55, 4.984, 18.195], [8.979, 7.732, 24.442], [5.478, 10.537, 24.374], [6.391, 1.958, 17.07], [1.978, 5.29, 24.396], [5.481, 3.914, 22.928], [4.415, 7.623, 18.215], [5.815, 9.171, 20.836], [1.665, 4.13, 20.826], [0.229, 6.582, 24.02], [9.215, 4.069, 20.863], [3.728, 5.322, 22.442], [0.231, 1.326, 24.01], [0.32, 10.42, 18.181], [7.347, 2.774, 19.574], [1.955, 7.654, 17.222], [0.229, 5.324, 22.441], [5.48, 5.291, 24.396], [7.23, 5.324, 22.441], [1.457, 1.374, 20.372], [0.23, 2.801, 22.632], [8.983, 10.535, 24.375], [1.979, 7.732, 24.441], [8.603, 6.582, 20.41], [3.73, 8.046, 22.626], [0.229, 8.046, 22.624], [8.98, 9.161, 22.908], [7.525, 7.452, 13.863], [3.572, 2.784, 19.686], [1.982, 3.915, 22.927], [8.981, 2.475, 24.449], [7.23, 8.045, 22.624], [7.232, 2.8, 22.633], [6.487, 4.654, 18.248], [6.045, 6.488, 19.791], [0.239, 2.935, 19.905], [5.483, 2.475, 24.45], [1.981, 10.537, 24.376], [2.022, 9.366, 20.763], [8.884, 9.329, 20.845], [3.725, 10.571, 22.422], [4.504, 10.743, 16.325], [1.806, 8.065, 14.636], [10.126, 4.829, 11.178], [1.563, 2.68, 15.478], [2.356, 6.537, 20.178], [3.29, 4.829, 15.344], [0.936, 5.1, 16.496], [0.98, 1.205, 13.396], [9.666, 1.251, 16.039], [8.133, 3.417, 16.276], [0.308, 7.88, 19.282], [3.727, 2.559, 17.07], [9.943, 7.664, 15.957], [0.814, 1.102, 16.789], [5.808, 6.501, 17.763], [8.282, 9.503, 16.425], [6.282, 1.905, 13.78], [4.224, 9.265, 13.381], [2.495, 3.999, 16.902], [3.321, 10.178, 18.701], [7.488, 9.968, 18.853], [5.777, 8.143, 14.114]]}, "run_times": ["melt and quench of 2 cells with the learned potential PET-MAD, 64 runs (166 atoms): 1,967 to 9,373 s each on 4 vCPUs (AMD EPYC, Intel Xeon).", "r²SCAN relaxation, 128 runs (166 atoms): 128 to 1,095 s each on 16 vCPUs (AMD EPYC, Intel Xeon).", "HSE06 single point, 4 runs (166 atoms): 546 to 1,048 s each on 16 vCPUs (AMD EPYC, Intel Xeon)."]}